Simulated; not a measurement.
{"formula": "Ta3NbCo2", "space_group": "Fmm2", "property": "relaxed structure and formation energy", "method": {"name": "r²SCAN", "program": "our DFT code", "known_error": "On alloys and other crystals with few anions or none in our tests, it missed measured formation enthalpies by 0.05 eV per atom and volumes by 1.5% on average. Its competing phases and elements may have used one too. Put on one zero, their energies agreed within 0.13 meV per atom in nine of ten, but about one magnetic run in fifty ended in another state."}, "notes": ["A learned potential took the relaxation's first steps, and DFT finished it. No distortion of lower symmetry was looked for, except any that an order of spins or orbitals brings, so the crystal may be unstable against one.", "The values with spin–orbit coupling rest on a further run, with no atom moved. All the others leave it out. In our tests on six compounds, our DFT code and VASP differed by 0.01 eV per atom on average in the coupling's effect on the formation energy.", "The hull is built from a list of measured and predicted phases of these elements, in the same method. Most of those were relaxed by a learned potential and then loosely by DFT, which in a few left the potential's cell as it was.", "In our tests the cohesive energies of 22 transition metals missed by 0.4 eV per atom on average, and a compound carries its elements' errors in proportion.", "The states at the Fermi level are averaged over about 0.1 eV.", "A label such as Ta1 counts that element's sites, in the structure's order.", "The formation energy is relative to bcc Ta, bcc Nb and ferromagnetic fcc Co (lower in r²SCAN than its usual form).", "Our list of phases has no other structure of this formula, so none was compared.", "r²SCAN puts the magnetic metals Cr, Fe and Co too low in energy beside many of their compounds, so one that has been made can seem unstable, most of all where that element is among its competing phases. In our tests, the formation energies of CoSb, Co₂P, Zr₂Co, HfCo₂, FeGe, FeSi and Cr₃Si lay about 0.1 to 0.2 eV per atom above measured ones, but those of Pt's alloys with Cr or Fe (CrPt₃, FePt, FePt₃ and Fe₃Pt) lay about as far below."], "structure": {"cell": {"a": 4.975, "b": 8.653, "c": 8.54}, "sites": [["Ta", "4a", 0, 0, 0], ["Ta", "8c", 0, 0.161, 0.3394], ["Nb", "4a", 0, 0, 0.6785], ["Co", "8b", 0.25, 0.25, 0.089]], "relaxed_in": "r²SCAN", "before_relaxation": {"source": "a calculated one, made by putting other elements into a structure from the Materials Project or the Crystallography Open Database and relaxing it with the learned potential PET-OMat", "space_group": "Fmm2", "cell": {"a": 4.978, "b": 8.756, "c": 8.581}, "sites": [["Ta", "4a", 0, 0, 0], ["Ta", "8c", 0, 0.1606, 0.3385], ["Nb", "4a", 0, 0, 0.6787], ["Co", "8b", 0.25, 0.25, 0.088]]}}, "values": {"formation_energy_eV_per_atom": -0.158, "energy_above_hull_meV_per_atom": 1, "cohesive_energy_eV_per_atom": 6.78, "band_gap_eV": 0.0, "states_at_fermi_level_per_eV_per_atom": 0.8, "unenhanced_sommerfeld_coefficient_mJ_per_K2_per_mol_of_atoms": 1.89, "density_g_per_cm3": 13.62, "volume_Å3_per_atom": 15.32, "magnetic_order": "none", "formation_energy_with_spin_orbit_eV_per_atom": -0.168, "band_gap_with_spin_orbit_eV": 0.0, "states_at_fermi_level_with_spin_orbit_per_eV_per_atom": 0.82, "dimensions_of_bonding": 3, "is_polar": true, "nearest_neighbours_Å": {"Co–Co": 2.49, "Ta–Co": 2.59, "Nb–Co": 2.61}, "neighbours": {"Ta1": "4 Co at 2.61 Å, 3 Nb (1 at 2.75 and 2 at 2.92 Å) and 8 Ta (4 at 3.16, 2 at 3.22 and 2 at 3.24 Å)", "Ta2": "4 Co at 2.59 Å, 7 Ta at 2.79 to 3.24 Å and 4 Nb (2 at 3.16, 1 at 3.21 and 1 at 3.24 Å)", "Nb": "4 Co at 2.61 Å and 11 Ta at 2.75 to 3.24 Å", "Co": "2 Co at 2.49 Å, 6 Ta (4 at 2.59 and 2 at 2.61 Å) and 2 Nb at 2.61 Å"}, "lowest_mixture_of_other_formulas": [{"formula": "Ta2Co", "space_group": "I4/mcm", "share_of_atoms": 0.5, "formation_energy_eV_per_atom": -0.18, "structure_is_from": "the Materials Project"}, {"formula": "TaCo", "space_group": "Pm-3m", "share_of_atoms": 0.333, "formation_energy_eV_per_atom": -0.207, "structure_is_from": "the Materials Project"}, {"formula": "Nb", "share_of_atoms": 0.167}], "energy_above_that_mixture_meV_per_atom": 1}, "notes_on_the_results": {"notes": ["No lower state came from starting with parallel or opposed spins."]}, "run_times": {"relaxation_and_ground_state": ["The learned potential PET-OMat, first guess at the structure, which DFT may not use (6 atoms): 10 s on 4 vCPUs (AMD EPYC).", "Our DFT code, r²SCAN single point, 12 runs: from 10 s (6 atoms, 7×7×7 k-mesh, light settings) to 49 s (12 atoms, 180 k-points, spin-polarised, light settings) on 4 vCPUs (AMD EPYC), summing to 5.3 min.", "Our DFT code, r²SCAN relaxation (6 atoms, 432 k-points, 6 steps): 26 s on 4 vCPUs (AMD EPYC).", "Our DFT code, r²SCAN single point with band energies (6 atoms, 8×8×8 k-mesh, bands at 367 k-points): 15 s on 16 vCPUs (AMD EPYC).", "Our DFT code, r²SCAN single point with density of states (6 atoms, 6×6×6 k-mesh, 12×12×12 k-mesh for the density of states): 22 s on 4 vCPUs (AMD EPYC).", "Our DFT code, r²SCAN+SOC single point with density of states (6 atoms, 6×6×6 k-mesh, 12×12×12 k-mesh for the density of states): 24 s on 16 vCPUs (AMD EPYC).", "Together these used 36 vCPU-minutes."]}}